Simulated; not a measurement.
{"material": "amorphous Zr₆₀Ta₄₀ oxide", "nominal_atomic_percent": {"O": 68.75, "Ta": 12.5, "Zr": 18.75}, "how_its_cells_were_made": "The learned potential PET-MAD-S 1.6 cooled 6 melts of about 96 atoms (starting temperature 3700 to 4500 K) at 81 to 99 K/ps, with its pressure corrected to DFT's, to 45% of their starting temperature, and then to 300 K in a few ps. VASP, in r²SCAN+rVV10 without spin, then relaxed each glass's atoms and volume at 0 K. Springs kept the hot anions from pairing. So fast a quench leaves more disorder than a real glass has, and the composition may really crystallise or unmix.", "cell": "Number 3 of 6. One cell's values scatter about the glass's.", "atoms_in_the_cell": {"O": 66, "Ta": 12, "Zr": 18}, "structure": {"method": "A learned potential's quench, last relaxed in r²SCAN+rVV10 by our DFT code.", "cubic_cell_side_angstrom": 10.53, "positions_angstrom": {"O": [[0.26, 5.49, 8.76], [7.19, 8.94, 4.12], [9.43, 9.26, 3.16], [9.96, 5.13, 6.18], [9.84, 2.73, 8.56], [8.41, 9.52, 9.72], [4.91, 9.35, 9.1], [10.4, 0.72, 5.06], [9.42, 2.71, 0.39], [4.64, 2.96, 1.19], [5.43, 4.62, 8.84], [10.03, 7.89, 1.04], [0.23, 0.16, 10.03], [0.25, 5.06, 0.74], [2.86, 1.15, 5.51], [9.69, 8.67, 6.0], [8.64, 3.14, 5.45], [7.22, 2.9, 2.49], [6.71, 0.81, 5.59], [7.02, 8.77, 6.69], [5.45, 7.1, 8.71], [9.74, 3.87, 3.12], [4.88, 4.82, 3.16], [7.68, 4.66, 0.56], [8.26, 1.17, 3.75], [4.64, 8.75, 5.77], [6.64, 0.97, 9.49], [4.47, 0.79, 7.45], [4.1, 0.23, 0.74], [2.64, 6.42, 4.04], [8.79, 0.6, 7.45], [2.84, 4.6, 1.64], [1.66, 9.73, 2.2], [2.63, 0.52, 9.26], [4.12, 2.49, 9.14], [4.02, 10.2, 3.65], [2.66, 8.76, 7.62], [5.34, 6.1, 5.71], [1.63, 9.0, 4.65], [5.06, 7.72, 3.35], [4.14, 8.02, 0.95], [7.8, 6.16, 2.82], [7.05, 4.45, 4.25], [5.04, 2.23, 4.13], [6.46, 9.81, 1.82], [10.34, 6.28, 3.77], [1.57, 2.64, 0.35], [3.37, 6.31, 7.41], [8.03, 6.82, 8.4], [0.31, 1.38, 2.48], [0.03, 8.15, 8.65], [1.69, 6.87, 1.8], [1.02, 0.63, 7.4], [2.04, 3.77, 8.81], [7.99, 6.6, 5.52], [2.11, 8.6, 10.03], [5.3, 5.56, 0.84], [7.08, 7.69, 0.2], [6.14, 3.38, 6.32], [2.77, 1.56, 2.53], [8.57, 0.55, 1.12], [1.13, 3.07, 6.5], [3.45, 3.82, 6.63], [2.89, 6.16, 9.93], [2.16, 3.71, 3.87], [1.13, 6.85, 6.43]], "Ta": [[9.14, 2.03, 2.21], [5.05, 4.69, 6.94], [6.7, 4.8, 2.22], [0.33, 3.7, 9.92], [4.8, 0.73, 9.48], [4.75, 9.4, 2.1], [3.75, 3.16, 2.93], [8.87, 5.12, 4.56], [3.64, 7.66, 8.95], [6.28, 7.74, 5.18], [6.97, 2.48, 4.55], [1.16, 9.71, 8.6]], "Zr": [[0.52, 8.15, 3.03], [6.84, 5.89, 9.83], [1.63, 0.47, 4.0], [2.68, 1.94, 7.52], [8.79, 1.03, 9.54], [1.93, 0.67, 0.8], [8.31, 9.01, 1.28], [1.55, 4.96, 7.11], [9.96, 2.02, 6.57], [4.74, 0.31, 5.48], [8.55, 10.03, 5.18], [6.9, 8.69, 8.72], [3.8, 6.45, 2.23], [9.6, 7.03, 7.04], [1.03, 4.95, 2.75], [2.79, 7.64, 5.62], [3.83, 4.14, 10.31], [0.78, 6.95, 10.36]]}}, "density": {"method": "The volume that VASP's r²SCAN+rVV10 gave after the learned potential's quench.", "known_error": "It was 4% from the measured density (root mean square) in 45 oxide glasses and dense films.", "g_per_cm3": 6.93}, "thermal_conductivity": {"method": "Calculated by the harmonic theory of Allen and Feldman, in r²SCAN+rVV10 without spin, by our plane-wave PAW DFT code. That relaxed the cell's atoms again at its volume, to 0.003 eV/Å, and found its force constants by perturbation theory, at 500 eV and Γ. They were interpolated to 4×4×4 wavevectors, with the long-ranged forces of the Born charges. A mode's diffusivity sums its couplings to the others by the heat flux, and we gave that sum's delta function a Gaussian's standard deviation of 1.2 meV, which is four spacings of the lower half of the modes. The modes have Bose–Einstein statistics, and the structure is frozen at every temperature. Anharmonicity, the long free paths of sound waves, any electrons' heat and a film's interfaces are left out.", "known_error": "It usually reads low, and it failed its check on films. For about 55 bulk oxide glasses at room temperature, it gave a median 0.8 of the measured value, and 0.65 to 1.1 for eight in ten. About a quarter of those were measured as diffusivities, which we multiplied by our own heat capacities. For 19 oxide and nitride films the median was 0.8 too, but that range was 0.5 to 1.6, and it predicted the changes between one laboratory's films no better than assuming none. In–Zn and In–Ga–Zn oxides read 0.45 to 0.75, and no oxide of Hf or Zr could be checked. Other temperatures are nearly unchecked, and the cold values can be much lower still, as Si₃N₄'s was at 100 K.", "at_300_k_w_per_m_k": 0.925, "along_x_y_and_z_at_300_k_w_per_m_k": [0.919, 0.979, 0.877], "by_temperature_w_per_m_k": {"100 K": 0.438, "150 K": 0.622, "200 K": 0.757, "250 K": 0.855, "300 K": 0.925, "400 K": 1.01, "500 K": 1.06, "600 K": 1.09}}, "dielectric_response": {"method": "Perturbation theory in r²SCAN+rVV10 by our DFT code, on a shifted 2×2×2 mesh, with the ions' part from the harmonic modes at Γ. One soft mode can dominate that part in a cell.", "known_error": "These weren't themselves checked against measurements. In 356 oxide cells both constants were a median 2% above those of a method in VASP, whose static constant erred by about 25% against measured oxides. That one was 1.6 to 1.8 times too high for five of nine films with much La or Zr, and only 0.4 to 0.6 of the four highest measured constants, those of Nb₂O₅, SrTa₂O₆, LaLuO₃ and a bismuth borate.", "electronic_dielectric_constant": 4.85, "static_dielectric_constant": 26.5, "mean_born_charges_e": {"O": -2.56, "Ta": 6.05, "Zr": 5.37}}, "run_times": ["r²SCAN+rVV10 relaxation, perturbation theory with a field and Allen–Feldman sums in our DFT code (96 atoms): 486 s on 16 vCPUs (AMD EPYC)."]}